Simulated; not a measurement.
{"material": "amorphous Nb₄₃Ti₄₀La₁₇ oxide", "family": "optical oxide films and glasses", "design": {"base": "Nb", "second": "La", "second_percent": 17, "third": "Ti", "third_percent": 40, "fourth": null, "fourth_percent": 0}, "nominal_atomic_percent": {"La": 5.43, "Nb": 13.74, "O": 68.05, "Ti": 12.78}, "method": "The learned potential PET-MAD-S 1.6 cooled 6 melts of about 101 atoms (starting temperature 3000 to 4200 K) at 67 to 92 K/ps, with its pressure corrected to DFT's, to 45% of their starting temperature, and then to 300 K in a few ps. r²SCAN+rVV10 then relaxed each glass's atoms and volume at 0 K. Springs kept the hot anions from pairing. So fast a quench leaves more disorder than a real glass has, and the composition may really crystallise or unmix. VASP then calculated the cells in r²SCAN+rVV10 at one k-point, without spin. A cell counts as relaxed if no force is over 0.15 eV/Å. A learned potential proposes how the ions follow a strain or a field, and directions in which it slides are pinned. That can leave one cell's modulus a fifth too high. The moduli are Voigt's averages, an upper bound. Neighbours are counted within 1.32 times the cation's usual distance to its three nearest anions, and their means are over the cations. The mean bond length averages each kind of bond's median. The formation energy is from the elements' crystals and molecules, whose runs had their own cutoff and k-meshes, with no correction. The electrons' responses are plain r²SCAN's. The spectrum is of independent electrons on a finer mesh, with the empty bands raised by HSE06's shift. Tauc's line is fitted where α is 30,000 to 200,000 per cm, and no gap is given where it ends well below the cells' lowest transitions. The index is at 633 nm, from ε∞ in a finite field, with that spectrum's dispersion.", "check_against_measurements": {"summary": "Against measurements on dense films and bulk glasses of oxides and oxynitrides, this method's mean error, and its root-mean-square error in a change, were: density 1% low and 5% (45 cases); Young's modulus 18% low and 21% (29 cases); index 1% high and 3% (34 cases); dielectric constant κ 3% low and 37% (76 cases); Tauc gap 13% low and 23% (31 cases, and 1 with no value). Over amorphous materials of all sorts, they were 1% high and 2% for 50 bond lengths, and 1% high and 13% for 53 coordination numbers. No formation energy or thermal conductivity was compared.", "properties": {"density": {"bar": "met", "least_change_taken_as_resolved": "12%"}, "Young's modulus": {"bar": "missed, with an error in a change of 21% (23% among films), against a bar of 11% and 64% for predicting no change", "least_change_taken_as_resolved": "26%"}, "refractive index": {"bar": "missed, with an error in a change of 4.1% among films, against a bar of 3.5% and 19% for predicting no change", "least_change_taken_as_resolved": "7%"}, "dielectric constant κ": {"bar": "missed, with an error in a change of 37% (45% among films), against a bar of 15% and 90% for predicting no change", "least_change_taken_as_resolved": "57%"}, "Tauc gap": {"bar": "missed, with an error in a change of 23%, against a bar of 9% and 39% for predicting no change", "least_change_taken_as_resolved": "26%"}, "mean bond length": {"bar": "missed, with an error in a change of 2.7% among films, against a bar of 2% and 22% for predicting no change", "least_change_taken_as_resolved": "4%"}, "mean coordination number": {"bar": "missed, with an error in a change of 13% (15% among films), against a bar of 10% and 69% for predicting no change", "least_change_taken_as_resolved": "17%"}}}, "density_g_per_cm3": {"mean": 4.735, "standard_error": 0.031, "cells": 6}, "youngs_modulus_gpa": {"mean": 92.48, "standard_error": 3.281, "cells": 5}, "refractive_index": {"mean": 2.25, "standard_error": 0.011, "cells": 4}, "static_dielectric_constant": {"mean": 28.1, "standard_error": 0.912, "cells": 4}, "tauc_gap_ev": {"mean": 4.221, "standard_error": 0.048, "cells": 4}, "mean_coordination": {"mean": 5.933, "standard_error": 0.048, "cells": 6}, "mean_bond_length_angstrom": {"mean": 2.079, "standard_error": 0.007, "cells": 6}, "formation_energy_ev_per_atom": {"mean": -3.199, "standard_error": 0.01, "cells": 6}, "reuss_lower_bound_on_youngs_modulus_gpa": 82.905, "neighbours": {"La": {"O": {"number": 8.061, "median_distance_angstrom": 2.526}}, "Nb": {"O": {"number": 5.614, "median_distance_angstrom": 1.962}}, "O": {"La": {"number": 0.647, "median_distance_angstrom": 2.526}, "Nb": {"number": 1.134, "median_distance_angstrom": 1.962}, "Ti": {"number": 1.005, "median_distance_angstrom": 1.922}}, "Ti": {"O": {"number": 5.364, "median_distance_angstrom": 1.922}}}, "spectrum": {"note": "Near and below the gap it includes the defect states that so fast a quench leaves.", "photon_energy_ev": [3.2, 3.7, 4.2, 4.7, 5.2, 5.7, 6.2, 6.7, 7.2], "epsilon_2": [0.0, 0.0, 0.027, 1.002, 3.3, 5.432, 5.996, 6.01, 5.704]}, "notes_on_the_results": {"remarks": ["Cell 5 gave no elastic constants. They came out unstable, which this method's noise can cause.", "HSE06's highest filled and lowest empty levels at Γ, which may be a defect's, lie 4.11, 4.38, 4.37, 4.24 eV apart in the cells. It puts the six levels on each side of the gap 1.13 eV further apart, on average, than r²SCAN does.", "Tauc's line is fitted to the cells' mean r²SCAN spectrum of independent electrons, raised by that much, where α is 30,000 to 200,000 cm⁻¹. α first reaches 10,000 cm⁻¹ at 4.40 eV and 100,000 cm⁻¹ at 4.75 eV.", "The cells' own indices are 2.226, 2.274, 2.236, 2.264, and those cells' mean density is 4.766 g/cm³."]}, "run_times": ["melt and quench on the learned potential PET-MAD-S 1.6 (with VASP's single points, to correct its pressure), 6 runs (97 to 104 atoms): 6,178 to 9,498 s each on 4 vCPUs (AMD EPYC).", "r²SCAN+rVV10 relaxation in VASP, 6 runs (97 to 104 atoms): 506 to 2,492 s each on 16 vCPUs (AMD EPYC, Intel Xeon).", "r²SCAN response to a field in VASP, 4 runs (97 to 103 atoms): 3,364 to 4,449 s each on 16 vCPUs (AMD EPYC, Intel Xeon).", "r²SCAN response to a field in VASP (again, by damped steps, as the Born charges had missed their sum rule) (103 atoms): 4,539 s on 16 vCPUs (AMD EPYC).", "r²SCAN+rVV10 force constants in VASP, 4 runs (97 to 103 atoms): 1,006 to 1,416 s each on 16 vCPUs (AMD EPYC).", "r²SCAN+rVV10 elastic constants in VASP, 5 runs (97 to 103 atoms): 1,824 to 2,869 s each on 16 vCPUs (AMD EPYC, Intel Xeon).", "HSE06 levels in VASP, 4 runs (97 to 103 atoms): 275 to 580 s each on 16 vCPUs (AMD EPYC, Intel Xeon).", "r²SCAN optical spectrum in VASP, 4 runs (97 to 103 atoms): 983 to 1,464 s each on 16 vCPUs (AMD EPYC).", "r²SCAN+rVV10 elastic constants in VASP, with no result: 4,559 s on 16 vCPUs (AMD EPYC)."]}